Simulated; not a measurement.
{"formula": "Y2CuAu4Al3", "space_group": "P-4m2", "property": "optical response and colour of a metal", "method": {"name": "r²SCAN", "program": "dft", "known_error": "In our tests on 21 metals, its reflectance near 633 nm missed the measured one by 4 percentage points in the median, but by 19 to 28 in copper, TiN and AuAl₂, and in an earlier test by 38 in VN."}, "notes": ["The spectrum is that of independent particles, without local fields or spin–orbit coupling. The free electrons' damping isn't calculated, but taken as 0.1 eV. The transitions between bands are smeared by 0.1 eV, and their lifetimes, which would smooth peaks and dips, are left out.", "A reflectance is a flat surface's at normal incidence, and the colour is that of its mirror reflection in daylight. They and ε are means over polarisations. The film is free-standing and has that mean ε, and the sunlight is AM1.5G. The sphere is far smaller than the wavelength, and a value for a range is a mean over photon energy. The dip is the lowest clear local minimum from 390 to 750 nm, and its place is only rough.", "r²SCAN puts the filled d bands of Au too high, so any transitions from them begin too low, in a true metal by some tenths of an eV.", "The lowest plasmon is taken as the first energy at which ε₁ rises through zero with an ε₂ under 2, or under 5 if that zero is sharp. The strongest peak of energy loss can lie far higher. Over 8 eV ε₁ often grazes zero, so the plasmon can be many eV wide, and another zero could have counted. Its energy hasn't been tested against measurement."], "structure": {"cell": {"a": 4.289, "c": 10.464}, "sites": [["Y", "2g", 0, 0.5, 0.2442], ["Cu", "1a", 0, 0, 0], ["Au", "1c", 0.5, 0.5, 0.5], ["Au", "1d", 0, 0, 0.5], ["Au", "2g", 0, 0.5, 0.8657], ["Al", "1b", 0.5, 0.5, 0], ["Al", "2g", 0, 0.5, 0.6325]], "relaxed_in": "r²SCAN", "starting_structure": "a calculated one from the Alexandria database"}, "values": {"unscreened_plasma_energy_of_free_electrons_eV": 4.8, "least_unscreened_plasma_energy_over_polarisations_eV": 3.43, "polarisation_of_plasmon_and_onset": "across c", "lowest_plasmon_eV": 11.6, "interband_onset_eV": null, "reflectance_percent": {"450 nm": 35, "550 nm": 56, "633 nm": 71, "650 nm": 72}, "permittivity_at_633_nm": {"ε1": -11, "ε2": 9.3}, "dip_in_reflectance": {"wavelength_nm": 440, "reflectance_percent": 35}, "interband_ε2": {"0.5 eV": 95, "0.75 eV": 48, "1 eV": 32, "1.25 eV": 22, "1.5 eV": 23, "2 eV": 8.6, "3 eV": 9.0, "5 eV": 7.2}, "plasmonic_quality_−ε1/ε2_at_633_nm": 1.2, "colour_CIELAB": {"L*": 80, "a*": 3, "b*": 20, "C*": 21}, "sunlight_absorbed_by_an_opaque_piece_percent": 34, "daylight_through_a_10_nm_film_percent": 43, "width_of_hyperbolic_range_eV": 0.0, "absorption_of_a_small_sphere_in_water_um2_per_um3": {"400 to 700 nm": 27, "700 to 1350 nm": 4.3}, "mean_interband_ε2_from_800_to_2500_nm": 38}, "ground_state": {"method": "r²SCAN", "program": "dft", "energy_above_hull_meV_per_atom": 70, "magnetic_order": "none"}, "notes_on_the_results": {"notes": ["The free electrons' plasma energy is 4.80 eV (5.4 across c and 3.4 along c). The plasmon is given for light polarised across c, where the crystal conducts best. That polarisation's ε₁ first rises through zero at 2.75 eV, but with an ε₂ of 6.5 that is too damped to count as a plasmon. The lowest zero that is sharp, or has little loss, is the plasmon at 11.60 eV.", "Up to 8 eV, the mean ε₂ of the transitions between bands has a local peak of 11 at 3.8 eV. For light polarised across c, the ε₂ of the transitions between bands is already over 1 at 0.3 eV, the lowest energy that is looked at, so no onset is given. A clear window, in which it stays under 1 just above the plasmon, is looked for only where the plasmon lies under 5 eV.", "Between 0.5 and 5 eV, a small sphere of it in water absorbs with its most prominent peak at 2.60 eV, where its cross-section for each volume is 39 μm² per μm³ and ε is −2.4 + 6.7i for the polarisation that absorbs most. By 5 eV that cross-section has risen further, to 65. The sphere's plasmon needs ε₁ near −3.5 and a small ε₂.", "From 3.52 eV to 3.79 eV, ε₁ is negative for one polarisation and positive for another. But to count as hyperbolic it has to be larger in size than ε₂ in both, and no such range is 0.05 eV wide. Within that stretch it comes nearest at 3.73 eV, where ε is 0.61 + 11i across c and −0.57 + 9.9i along c."]}, "run_times": {"this_property": ["r²SCAN single point with independent-particle optics (10 atoms, 294 k-points, 147-point k-mesh for the optics, 133 bands, k·p interpolation between the k-points): 77 s on 4 vCPUs (AMD EPYC)."]}}